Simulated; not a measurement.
{"formula": "KUAu2Sb2", "space_group": "P-3m1", "property": "relaxed structure and formation energy", "method": {"name": "r²SCAN+rVV10", "program": "dft", "known_error": "On compounds of Pa to Cm in our tests, with or without rVV10, it missed over 50 measured formation enthalpies by 0.07 to 0.08 eV per atom and 147 volumes by 2.2% on average. Its competing phases and elements may have used any of our builds. Put on one zero, their energies agreed within 0.13 meV per atom in nine of ten, but about one magnetic run in fifty ended in another state."}, "notes": ["A learned potential took the relaxation's first steps, and DFT finished it. No distortion of lower symmetry was looked for, except any that an order of spins or orbitals brings, so the crystal may be unstable against one.", "The values with spin–orbit coupling rest on a further run, with no atom moved and the spins started along c. All the others leave it out. With Pa to Cm we haven't tested the coupling's effect on the formation energy against measurement, and it can differ much between functionals and between programs.", "The hull is built from a list of measured and predicted phases of these elements, in the same method. Most of those were relaxed by a learned potential and then loosely by DFT, which in a few left the potential's cell as it was.", "In our tests the cohesive energies of 22 transition metals missed by 0.4 eV per atom on average, and a compound carries its elements' errors in proportion.", "In our tests the cohesive energies of Th to Cm missed by up to 1 eV per atom.", "The states at the Fermi level are averaged over about 0.1 eV.", "Our list of phases has no other structure of this formula, so none was compared.", "A partly filled 5f shell has several states in r²SCAN, and a calculation can end in one that is up to 0.1 eV per atom above the lowest, with another gap and another ranking of the magnetic orders. In our tests, r²SCAN's volumes for metals with moments on uranium ran from 4% too small to 7% too large.", "The moments on uranium are the spins alone, without the orbital moment, which opposes the spin and is usually as large or larger. The real moments on uranium, and their order, may be quite different, and in many such metals they vanish.", "Uranium has no stable isotope, so this crystal is radioactive.", "r²SCAN+rVV10 can give a metal moments that are too large, or that the real one lacks, and can choose the wrong order."], "caution": "Some of these results are doubtful; see the notes after them.", "structure": {"cell": {"a": 4.629, "c": 9.076}, "sites": [["K", "1a", 0, 0, 0], ["U", "1b", 0, 0, 0.5], ["Au", "2d", "1/3", "2/3", 0.3188], ["Sb", "2d", "1/3", "2/3", 0.7346]], "relaxed_in": "r²SCAN+rVV10", "before_relaxation": {"source": "a calculated one from the Alexandria database", "space_group": "P-3m1", "cell": {"a": 4.671, "c": 9.253}, "sites": [["K", "1a", 0, 0, 0], ["U", "1b", 0, 0, 0.5], ["Au", "2d", "1/3", "2/3", 0.3287], ["Sb", "2d", "1/3", "2/3", 0.7298]]}}, "values": {"formation_energy_eV_per_atom": -0.567, "energy_above_hull_meV_per_atom": 0, "cohesive_energy_eV_per_atom": 3.93, "band_gap_eV": 0.0, "states_at_fermi_level_per_eV_per_atom": 0.19, "unenhanced_sommerfeld_coefficient_mJ_per_K2_per_mol_of_atoms": 0.45, "density_g_per_cm3": 9.02, "volume_Å3_per_atom": 28.07, "magnetic_order": "antiferromagnetic", "kind_of_order_is_decided_in_this_method": true, "net_moment_μB_per_formula_unit": 0.0, "formation_energy_with_spin_orbit_eV_per_atom": -0.566, "band_gap_with_spin_orbit_eV": 0.0, "states_at_fermi_level_with_spin_orbit_per_eV_per_atom": 0.25, "dimensions_of_bonding": 3, "is_polar": false, "nearest_neighbours_Å": {"Au–Sb": 2.72, "U–Au": 3.14, "K–Sb": 3.6}, "neighbours": {"K": "6 Sb at 3.60 Å and 6 Au at 3.94 Å", "U": "6 Au at 3.14 Å and 6 Sb at 3.42 Å", "Au": "3 Sb at 2.72 Å, 3 U at 3.14 Å and 3 K at 3.94 Å [1 more Sb at 3.77 Å]", "Sb": "3 Au at 2.72 Å, 3 U at 3.42 Å and 3 K at 3.60 Å"}, "lowest_mixture_of_other_formulas": [{"formula": "K3Au3Sb2", "space_group": "R-3m", "share_of_atoms": 0.444, "formation_energy_eV_per_atom": -0.506, "structure_is_from": "the Materials Project"}, {"formula": "U2AuSb4", "space_group": "P-4m2", "share_of_atoms": 0.389, "formation_energy_eV_per_atom": -0.521, "structure_is_from": "Alexandria"}, {"formula": "UAu2", "space_group": "P6/mmm", "share_of_atoms": 0.167, "formation_energy_eV_per_atom": -0.444, "structure_is_from": "the Materials Project"}], "energy_above_that_mixture_meV_per_atom": -65}, "notes_on_the_results": {"notes": ["The formation energy is relative to bcc K, α-U, fcc Au and rhombohedral Sb.", "The relaxed crystal is itself among the listed phases, one from Alexandria.", "In its magnetic order, a distortion strains the crystal by up to 0.2%, which is averaged out in the structure that is given.", "It has no gap, as the valence and conduction bands overlap, by at least 0.63 eV. DFT can miss strong correlation in the 5f bands of uranium, so the real states at the Fermi level may be quite different.", "With spin–orbit coupling it has no gap, as the valence and conduction bands overlap by at least 0.40 eV. Without it there is none, as they overlap by at least 0.63 eV. The two overlaps come from different k-points, so a change in them needn't all be the coupling's."]}, "run_times": {"relaxation_and_ground_state": ["The learned potential PET-OMat, first guess at the structure, which DFT may not use (6 atoms): 9 s on 4 vCPUs (AMD EPYC).", "r²SCAN+rVV10 single point, 4 runs (6 atoms): from 10 s (243 k-points, light settings) to 15 s (256 k-points, spin-polarised, light settings) on 4 vCPUs (Intel Xeon), summing to 52 s.", "r²SCAN+rVV10 single point, 6 runs (spin-polarised): from 12 s (12 atoms, 128 k-points, light settings) to 54 s (12 atoms, 252 k-points) on 16 vCPUs (Intel Xeon), summing to 2.6 min.", "r²SCAN+rVV10 relaxation, 2 runs (spin-polarised): 1.8 min (6 atoms, 243 k-points, 8 steps) and 3.8 min (12 atoms, 108 k-points, 6 steps) on 16 vCPUs (Intel Xeon).", "r²SCAN+rVV10 single point with band energies, 3 runs (12 atoms, 252 k-points, spin-polarised): from 56 s (bands at 11 k-points) to 84 s (bands at 192 k-points) on 16 vCPUs (Intel Xeon), summing to 3.4 min.", "r²SCAN+rVV10 single point with density of states (12 atoms, 72 k-points, 576-point k-mesh for the density of states, spin-polarised): 42 s on 16 vCPUs (Intel Xeon).", "r²SCAN+rVV10+SOC single point with density of states (12 atoms, 72 k-points, 576-point k-mesh for the density of states): 1.7 min on 16 vCPUs (Intel Xeon).", "r²SCAN+rVV10+SOC single point with band energies (12 atoms, 72 k-points, bands at 14 k-points): 1.9 min on 16 vCPUs (Intel Xeon).", "Together these used 4.3 vCPU-hours."]}}